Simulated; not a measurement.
{"formula": "Ca(SCN)2·4H2O", "space_group": "P3_221", "property": "infrared spectrum", "method": {"name": "r²SCAN+rVV10, from the harmonic vibrations at Γ and the Born charges, with the response to a field in r²SCAN", "program": "dft", "known_error": "In our tests of r²SCAN on 200 measured infrared and Raman lines of 41 crystals, half of the frequencies were within 1.6% and nine in ten within 7%, soft ones worst, but no intensity was compared with a measurement."}, "notes": ["By symmetry, the optical modes are 28A1, seen in Raman spectra alone; 28A2, seen in infrared spectra alone; and 56E, seen in both Raman and infrared spectra.", "Only a few kinds of bond are examined in naming a mode's motion, so it may also stretch others.", "The lines are at their harmonic, transverse frequencies. Stability away from Γ wasn't calculated. Intensities are areas, averaged over directions and for a mole of the formula as it's written. A relative one has the largest as 100, and is null where symmetry forbids the line. Brackets give the direction of the field that is absorbed. Only the main shares of the kinetic energy are given.", "Harmonic stretches of bonds to H lie several per cent above the real ones.", "The remaining notes are on the crystal's structure and ground state.", "The gap in r²SCAN+rVV10 is typically 20 to 30% too narrow, by our tests."], "values": {"infrared_active_lines": 84, "strongest_line_cm-1": 3574, "its_intensity_km_per_mol": 1924, "total_intensity_km_per_mol": 13470, "highest_polar_longitudinal_frequency_cm-1": 3633, "lines": [{"frequency_cm-1": 62, "symmetry": "A2 (∥ c)", "relative_intensity": 0, "raman_active": false, "kinetic_energy": "N 40%, C 18%, S 17%", "motion": "shifts SCN groups"}, {"frequency_cm-1": 67, "symmetry": "A1", "relative_intensity": null, "raman_active": true, "kinetic_energy": "S 34%, O 23%, Ca 18%"}, {"frequency_cm-1": 72, "symmetry": "E (⊥ c)", "relative_intensity": 0, "raman_active": true, "kinetic_energy": "O 26%, S 26%, Ca 21%"}, {"frequency_cm-1": 79, "symmetry": "A1", "relative_intensity": null, "raman_active": true, "kinetic_energy": "S 61%, O 24%", "motion": "shifts SCN groups"}, {"frequency_cm-1": 81, "symmetry": "A2 (∥ c)", "relative_intensity": 1, "raman_active": false, "kinetic_energy": "S 48%, Ca 19%"}, {"frequency_cm-1": 82, "symmetry": "E (⊥ c)", "relative_intensity": 0, "raman_active": true, "kinetic_energy": "S 55%, O 20%"}, {"frequency_cm-1": 87, "symmetry": "A2 (∥ c)", "relative_intensity": 2, "raman_active": false, "kinetic_energy": "O 46%, S 33%"}, {"frequency_cm-1": 90, "symmetry": "E (⊥ c)", "relative_intensity": 0, "raman_active": true, "kinetic_energy": "S 50%, N 23%", "motion": "shifts SCN groups"}, {"frequency_cm-1": 94, "symmetry": "E (⊥ c)", "relative_intensity": 0, "raman_active": true, "kinetic_energy": "S 49%, N 20%", "motion": "shifts SCN groups"}, {"frequency_cm-1": 98, "symmetry": "A2 (∥ c)", "relative_intensity": 0, "raman_active": false, "kinetic_energy": "N 43%, Ca 19%, O 17%"}, {"frequency_cm-1": 106, "symmetry": "A1", "relative_intensity": null, "raman_active": true, "kinetic_energy": "N 40%, O 30%"}, {"frequency_cm-1": 108, "symmetry": "E (⊥ c)", "relative_intensity": 0, "raman_active": true, "kinetic_energy": "S 57%", "motion": "shifts SCN groups"}, {"frequency_cm-1": 112, "symmetry": "A1", "relative_intensity": null, "raman_active": true, "kinetic_energy": "S 72%, O 18%", "motion": "shifts SCN groups"}, {"frequency_cm-1": 116, "symmetry": "E (⊥ c)", "relative_intensity": 0, "raman_active": true, "kinetic_energy": "S 30%, N 26%, O 26%"}, {"frequency_cm-1": 120, "symmetry": "E (⊥ c)", "relative_intensity": 0, "raman_active": true, "kinetic_energy": "O 52%, N 21%, S 17%"}, {"frequency_cm-1": 124, "symmetry": "E (⊥ c)", "relative_intensity": 1, "raman_active": true, "kinetic_energy": "S 34%, O 23%, N 21%"}, {"frequency_cm-1": 129, "symmetry": "A2 (∥ c)", "relative_intensity": 4, "raman_active": false, "kinetic_energy": "Ca 31%, N 29%, S 18%"}, {"frequency_cm-1": 135, "symmetry": "E (⊥ c)", "relative_intensity": 3, "raman_active": true, "kinetic_energy": "O 49%, N 28%"}, {"frequency_cm-1": 137, "symmetry": "E (⊥ c)", "relative_intensity": 0, "raman_active": true, "kinetic_energy": "O 41%, S 24%, N 19%"}, {"frequency_cm-1": 138, "symmetry": "A1", "relative_intensity": null, "raman_active": true, "kinetic_energy": "O 41%, N 23%, S 18%"}, {"frequency_cm-1": 144, "symmetry": "A2 (∥ c)", "relative_intensity": 1, "raman_active": false, "kinetic_energy": "O 50%, S 32%"}, {"frequency_cm-1": 149, "symmetry": "E (⊥ c)", "relative_intensity": 0, "raman_active": true, "kinetic_energy": "O 43%, N 29%"}, {"frequency_cm-1": 156, "symmetry": "A1", "relative_intensity": null, "raman_active": true, "kinetic_energy": "O 70%", "motion": "shifts H₂O groups"}, {"frequency_cm-1": 162, "symmetry": "E (⊥ c)", "relative_intensity": 0, "raman_active": true, "kinetic_energy": "O 43%, N 31%"}, {"frequency_cm-1": 165, "symmetry": "E (⊥ c)", "relative_intensity": 1, "raman_active": true, "kinetic_energy": "O 68%", "motion": "shifts H₂O groups"}, {"frequency_cm-1": 166, "symmetry": "A2 (∥ c)", "relative_intensity": 2, "raman_active": false, "kinetic_energy": "O 57%, S 18%", "motion": "shifts H₂O groups"}, {"frequency_cm-1": 186, "symmetry": "E (⊥ c)", "relative_intensity": 0, "raman_active": true, "kinetic_energy": "O 46%, N 21%, S 17%"}, {"frequency_cm-1": 188, "symmetry": "A2 (∥ c)", "relative_intensity": 3, "raman_active": false, "kinetic_energy": "O 35%, S 24%, Ca 17%"}, {"frequency_cm-1": 190, "symmetry": "A1", "relative_intensity": null, "raman_active": true, "kinetic_energy": "N 60%, C 17%, O 17%"}, {"frequency_cm-1": 193, "symmetry": "E (⊥ c)", "relative_intensity": 1, "raman_active": true, "kinetic_energy": "O 52%, N 22%", "motion": "shifts H₂O groups"}, {"frequency_cm-1": 197, "symmetry": "E (⊥ c)", "relative_intensity": 0, "raman_active": true, "kinetic_energy": "O 61%", "motion": "shifts H₂O groups"}, {"frequency_cm-1": 199, "symmetry": "A2 (∥ c)", "relative_intensity": 0, "raman_active": false, "kinetic_energy": "O 65%", "motion": "shifts H₂O groups"}, {"frequency_cm-1": 200, "symmetry": "A1", "relative_intensity": null, "raman_active": true, "kinetic_energy": "O 72%", "motion": "shifts H₂O groups"}, {"frequency_cm-1": 204, "symmetry": "E (⊥ c)", "relative_intensity": 6, "raman_active": true, "kinetic_energy": "O 52%, S 19%", "motion": "shifts H₂O groups"}, {"frequency_cm-1": 211, "symmetry": "E (⊥ c)", "relative_intensity": 0, "raman_active": true, "kinetic_energy": "O 42%, Ca 24%, N 18%"}, {"frequency_cm-1": 216, "symmetry": "A2 (∥ c)", "relative_intensity": 0, "raman_active": false, "kinetic_energy": "O 73%, H 16%", "motion": "shifts H₂O groups"}, {"frequency_cm-1": 224, "symmetry": "E (⊥ c)", "relative_intensity": 0, "raman_active": true, "kinetic_energy": "O 48%, Ca 17%", "motion": "shifts H₂O groups"}, {"frequency_cm-1": 228, "symmetry": "A1", "relative_intensity": null, "raman_active": true, "kinetic_energy": "O 41%, N 21%"}, {"frequency_cm-1": 234, "symmetry": "A1", "relative_intensity": null, "raman_active": true, "kinetic_energy": "O 37%, Ca 34%"}, {"frequency_cm-1": 237, "symmetry": "E (⊥ c)", "relative_intensity": 0, "raman_active": true, "kinetic_energy": "O 43%, Ca 28%"}, {"frequency_cm-1": 253, "symmetry": "E (⊥ c)", "relative_intensity": 0, "raman_active": true, "kinetic_energy": "O 63%", "motion": "shifts H₂O groups"}, {"frequency_cm-1": 255, "symmetry": "A2 (∥ c)", "relative_intensity": 1, "raman_active": false, "kinetic_energy": "O 67%", "motion": "shifts H₂O groups"}, {"frequency_cm-1": 271, "symmetry": "A1", "relative_intensity": null, "raman_active": true, "kinetic_energy": "O 76%", "motion": "shifts H₂O groups"}, {"frequency_cm-1": 294, "symmetry": "E (⊥ c)", "relative_intensity": 1, "raman_active": true, "kinetic_energy": "O 63%, Ca 20%", "motion": "shifts H₂O groups"}, {"frequency_cm-1": 304, "symmetry": "A1", "relative_intensity": null, "raman_active": true, "kinetic_energy": "O 75%", "motion": "shifts H₂O groups"}, {"frequency_cm-1": 305, "symmetry": "E (⊥ c)", "relative_intensity": 0, "raman_active": true, "kinetic_energy": "O 67%, Ca 22%", "motion": "shifts H₂O groups"}, {"frequency_cm-1": 308, "symmetry": "A2 (∥ c)", "relative_intensity": 0, "raman_active": false, "kinetic_energy": "O 55%, Ca 33%", "motion": "shifts H₂O groups"}, {"frequency_cm-1": 322, "symmetry": "E (⊥ c)", "relative_intensity": 6, "raman_active": true, "kinetic_energy": "O 65%, Ca 24%", "motion": "shifts H₂O groups"}, {"frequency_cm-1": 416, "symmetry": "A2 (∥ c)", "relative_intensity": 4, "raman_active": false, "kinetic_energy": "H 82%", "motion": "turns H₂O groups"}, {"frequency_cm-1": 417, "symmetry": "E (⊥ c)", "relative_intensity": 5, "raman_active": true, "kinetic_energy": "H 87%", "motion": "turns H₂O groups"}, {"frequency_cm-1": 418, "symmetry": "A1", "relative_intensity": null, "raman_active": true, "kinetic_energy": "H 88%", "motion": "turns H₂O groups"}, {"frequency_cm-1": 420, "symmetry": "E (⊥ c)", "relative_intensity": 0, "raman_active": true, "kinetic_energy": "H 83%", "motion": "turns H₂O groups"}, {"frequency_cm-1": 441, "symmetry": "A2 (∥ c)", "relative_intensity": 19, "raman_active": false, "kinetic_energy": "H 73%, C 16%", "motion": "turns H₂O groups"}, {"frequency_cm-1": 449, "symmetry": "E (⊥ c)", "relative_intensity": 0, "raman_active": true, "kinetic_energy": "H 68%, C 21%", "motion": "turns H₂O groups"}, {"frequency_cm-1": 457, "symmetry": "A1", "relative_intensity": null, "raman_active": true, "kinetic_energy": "C 59%, N 19%, H 18%", "motion": "bends SCN groups"}, {"frequency_cm-1": 460, "symmetry": "A1", "relative_intensity": null, "raman_active": true, "kinetic_energy": "H 52%, C 32%"}, {"frequency_cm-1": 463, "symmetry": "A2 (∥ c)", "relative_intensity": 2, "raman_active": false, "kinetic_energy": "C 54%, H 24%, N 18%", "motion": "bends SCN groups"}, {"frequency_cm-1": 464, "symmetry": "E (⊥ c)", "relative_intensity": 0, "raman_active": true, "kinetic_energy": "C 56%, H 22%, N 15%", "motion": "bends SCN groups"}, {"frequency_cm-1": 466, "symmetry": "E (⊥ c)", "relative_intensity": 0, "raman_active": true, "kinetic_energy": "C 62%, N 16%, H 15%", "motion": "bends SCN groups"}, {"frequency_cm-1": 471, "symmetry": "E (⊥ c)", "relative_intensity": 2, "raman_active": true, "kinetic_energy": "C 64%, N 18%", "motion": "bends SCN groups"}, {"frequency_cm-1": 475, "symmetry": "A2 (∥ c)", "relative_intensity": 0, "raman_active": false, "kinetic_energy": "C 53%, H 24%", "motion": "bends SCN groups"}, {"frequency_cm-1": 477, "symmetry": "A1", "relative_intensity": null, "raman_active": true, "kinetic_energy": "H 50%, C 32%"}, {"frequency_cm-1": 483, "symmetry": "E (⊥ c)", "relative_intensity": 0, "raman_active": true, "kinetic_energy": "C 43%, H 36%", "motion": "bends SCN groups"}, {"frequency_cm-1": 496, "symmetry": "E (⊥ c)", "relative_intensity": 2, "raman_active": true, "kinetic_energy": "H 76%", "motion": "turns H₂O groups"}, {"frequency_cm-1": 506, "symmetry": "A2 (∥ c)", "relative_intensity": 0, "raman_active": false, "kinetic_energy": "H 85%", "motion": "turns H₂O groups"}, {"frequency_cm-1": 518, "symmetry": "E (⊥ c)", "relative_intensity": 23, "raman_active": true, "kinetic_energy": "H 82%", "motion": "turns H₂O groups"}, {"frequency_cm-1": 541, "symmetry": "A1", "relative_intensity": null, "raman_active": true, "kinetic_energy": "H 81%", "motion": "turns H₂O groups"}, {"frequency_cm-1": 545, "symmetry": "E (⊥ c)", "relative_intensity": 0, "raman_active": true, "kinetic_energy": "H 81%", "motion": "turns H₂O groups"}, {"frequency_cm-1": 564, "symmetry": "E (⊥ c)", "relative_intensity": 0, "raman_active": true, "kinetic_energy": "H 89%", "motion": "turns H₂O groups"}, {"frequency_cm-1": 570, "symmetry": "A2 (∥ c)", "relative_intensity": 25, "raman_active": false, "kinetic_energy": "H 83%", "motion": "turns H₂O groups"}, {"frequency_cm-1": 578, "symmetry": "A1", "relative_intensity": null, "raman_active": true, "kinetic_energy": "H 82%", "motion": "turns H₂O groups"}, {"frequency_cm-1": 606, "symmetry": "E (⊥ c)", "relative_intensity": 0, "raman_active": true, "kinetic_energy": "H 91%", "motion": "turns H₂O groups"}, {"frequency_cm-1": 625, "symmetry": "E (⊥ c)", "relative_intensity": 3, "raman_active": true, "kinetic_energy": "H 96%", "motion": "turns H₂O groups"}, {"frequency_cm-1": 637, "symmetry": "E (⊥ c)", "relative_intensity": 1, "raman_active": true, "kinetic_energy": "H 95%", "motion": "turns H₂O groups"}, {"frequency_cm-1": 638, "symmetry": "A1", "relative_intensity": null, "raman_active": true, "kinetic_energy": "H 97%", "motion": "turns H₂O groups"}, {"frequency_cm-1": 650, "symmetry": "A2 (∥ c)", "relative_intensity": 2, "raman_active": false, "kinetic_energy": "H 94%", "motion": "turns H₂O groups"}, {"frequency_cm-1": 671, "symmetry": "A2 (∥ c)", "relative_intensity": 14, "raman_active": false, "kinetic_energy": "H 93%", "motion": "turns H₂O groups"}, {"frequency_cm-1": 680, "symmetry": "E (⊥ c)", "relative_intensity": 5, "raman_active": true, "kinetic_energy": "H 92%", "motion": "turns H₂O groups"}, {"frequency_cm-1": 694, "symmetry": "A1", "relative_intensity": null, "raman_active": true, "kinetic_energy": "H 89%", "motion": "turns H₂O groups"}, {"frequency_cm-1": 707, "symmetry": "E (⊥ c)", "relative_intensity": 4, "raman_active": true, "kinetic_energy": "H 91%", "motion": "turns H₂O groups"}, {"frequency_cm-1": 796, "symmetry": "A2 (∥ c)", "relative_intensity": 0, "raman_active": false, "kinetic_energy": "S 40%, N 38%, C 21%", "motion": "stretches C–S"}, {"frequency_cm-1": 797, "symmetry": "E (⊥ c)", "relative_intensity": 0, "raman_active": true, "kinetic_energy": "S 40%, N 38%, C 21%", "motion": "stretches C–S"}, {"frequency_cm-1": 798, "symmetry": "E (⊥ c)", "relative_intensity": 0, "raman_active": true, "kinetic_energy": "S 40%, N 38%, C 21%", "motion": "stretches C–S"}, {"frequency_cm-1": 800, "symmetry": "A1", "relative_intensity": null, "raman_active": true, "kinetic_energy": "S 40%, N 38%, C 21%", "motion": "stretches C–S"}, {"frequency_cm-1": 1607, "symmetry": "A2 (∥ c)", "relative_intensity": 0, "raman_active": false, "kinetic_energy": "H 93%", "motion": "bends H₂O groups"}, {"frequency_cm-1": 1612, "symmetry": "E (⊥ c)", "relative_intensity": 15, "raman_active": true, "kinetic_energy": "H 93%", "motion": "bends H₂O groups"}, {"frequency_cm-1": 1615, "symmetry": "A1", "relative_intensity": null, "raman_active": true, "kinetic_energy": "H 93%", "motion": "bends H₂O groups"}, {"frequency_cm-1": 1619, "symmetry": "E (⊥ c)", "relative_intensity": 0, "raman_active": true, "kinetic_energy": "H 93%", "motion": "bends H₂O groups"}, {"frequency_cm-1": 1630, "symmetry": "E (⊥ c)", "relative_intensity": 0, "raman_active": true, "kinetic_energy": "H 93%", "motion": "bends H₂O groups"}, {"frequency_cm-1": 1633, "symmetry": "E (⊥ c)", "relative_intensity": 7, "raman_active": true, "kinetic_energy": "H 93%", "motion": "bends H₂O groups"}, {"frequency_cm-1": 1636, "symmetry": "A1", "relative_intensity": null, "raman_active": true, "kinetic_energy": "H 93%", "motion": "bends H₂O groups"}, {"frequency_cm-1": 1640, "symmetry": "A2 (∥ c)", "relative_intensity": 0, "raman_active": false, "kinetic_energy": "H 93%", "motion": "bends H₂O groups"}, {"frequency_cm-1": 2150, "symmetry": "A2 (∥ c)", "relative_intensity": 37, "raman_active": false, "kinetic_energy": "C 60%, N 40%", "motion": "stretches C–N"}, {"frequency_cm-1": 2159, "symmetry": "A1", "relative_intensity": null, "raman_active": true, "kinetic_energy": "C 60%, N 40%", "motion": "stretches C–N"}, {"frequency_cm-1": 2160, "symmetry": "E (⊥ c)", "relative_intensity": 22, "raman_active": true, "kinetic_energy": "C 60%, N 40%", "motion": "stretches C–N"}, {"frequency_cm-1": 2164, "symmetry": "E (⊥ c)", "relative_intensity": 27, "raman_active": true, "kinetic_energy": "C 60%, N 40%", "motion": "stretches C–N"}, {"frequency_cm-1": 3483, "symmetry": "A2 (∥ c)", "relative_intensity": 2, "raman_active": false, "kinetic_energy": "H 95%", "motion": "stretches O–H"}, {"frequency_cm-1": 3484, "symmetry": "E (⊥ c)", "relative_intensity": 59, "raman_active": true, "kinetic_energy": "H 95%", "motion": "stretches O–H"}, {"frequency_cm-1": 3484, "symmetry": "A1", "relative_intensity": null, "raman_active": true, "kinetic_energy": "H 95%", "motion": "stretches O–H"}, {"frequency_cm-1": 3486, "symmetry": "E (⊥ c)", "relative_intensity": 69, "raman_active": true, "kinetic_energy": "H 95%", "motion": "stretches O–H"}, {"frequency_cm-1": 3513, "symmetry": "A2 (∥ c)", "relative_intensity": 13, "raman_active": false, "kinetic_energy": "H 96%", "motion": "stretches O–H symmetrically"}, {"frequency_cm-1": 3514, "symmetry": "E (⊥ c)", "relative_intensity": 52, "raman_active": true, "kinetic_energy": "H 96%", "motion": "stretches O–H symmetrically"}, {"frequency_cm-1": 3524, "symmetry": "A1", "relative_intensity": null, "raman_active": true, "kinetic_energy": "H 95%", "motion": "stretches O–H"}, {"frequency_cm-1": 3524, "symmetry": "E (⊥ c)", "relative_intensity": 0, "raman_active": true, "kinetic_energy": "H 95%", "motion": "stretches O–H"}, {"frequency_cm-1": 3574, "symmetry": "E (⊥ c)", "relative_intensity": 100, "raman_active": true, "kinetic_energy": "H 93%", "motion": "stretches O–H antisymmetrically"}, {"frequency_cm-1": 3576, "symmetry": "A1", "relative_intensity": null, "raman_active": true, "kinetic_energy": "H 93%", "motion": "stretches O–H"}, {"frequency_cm-1": 3580, "symmetry": "A2 (∥ c)", "relative_intensity": 31, "raman_active": false, "kinetic_energy": "H 93%", "motion": "stretches O–H"}, {"frequency_cm-1": 3589, "symmetry": "E (⊥ c)", "relative_intensity": 28, "raman_active": true, "kinetic_energy": "H 93%", "motion": "stretches O–H"}, {"frequency_cm-1": 3595, "symmetry": "A1", "relative_intensity": null, "raman_active": true, "kinetic_energy": "H 94%", "motion": "stretches O–H"}, {"frequency_cm-1": 3597, "symmetry": "E (⊥ c)", "relative_intensity": 34, "raman_active": true, "kinetic_energy": "H 94%", "motion": "stretches O–H"}, {"frequency_cm-1": 3613, "symmetry": "E (⊥ c)", "relative_intensity": 0, "raman_active": true, "kinetic_energy": "H 93%", "motion": "stretches O–H"}, {"frequency_cm-1": 3619, "symmetry": "A2 (∥ c)", "relative_intensity": 49, "raman_active": false, "kinetic_energy": "H 93%", "motion": "stretches O–H antisymmetrically"}]}, "structure": {"cell": {"a": 7.843, "c": 12.481}, "sites": [["Ca", "3a", 0.0017, 0, "2/3"], ["C", "6c", 0.2216, 0.7418, 0.782], ["O", "6c", 0.0154, 0.8167, 0.493], ["O", "6c", 0.0203, 0.3152, 0.6772], ["N", "6c", 0.1358, 0.7986, 0.7303], ["H", "6c", 0.0785, 0.423, 0.9622], ["H", "6c", 0.1002, 0.7917, 0.1552], ["H", "6c", 0.1159, 0.4331, 0.639], ["H", "6c", 0.1244, 0.7898, 0.4965], ["S", "6c", 0.3249, 0.66, 0.1915]], "relaxed_in": "r²SCAN+rVV10", "starting_structure": "a measured one from the Crystallography Open Database"}, "ground_state": {"method": "r²SCAN+rVV10", "program": "dft", "energy_above_hull_meV_per_atom": 120, "magnetic_order": "none"}, "notes_on_the_results": {"notes": ["The Born charges, as means over directions and each element's atoms, are 2.68 for Ca, 0.70 for C, −1.16 for O, −1.13 for N, 0.56 for H and −0.82 for S. A line's dipole needn't follow from the mean Born charges, since their principal values run from −0.11 to 2.31 for C, from −1.51 to −0.92 for O, from −2.27 to −0.55 for N, from 0.19 to 1.12 for H and from −1.24 to −0.54 for S."]}, "run_times": {"this_property": ["r²SCAN+rVV10 finite-difference Γ-point phonons with their ground state (57 atoms, 18 k-points): 13 min on 16 vCPUs (Intel Xeon).", "r²SCAN DFPT permittivity and Born charges with their ground state (57 atoms, 18 k-points, further k-points of its own for the field's response): 44 s on 16 vCPUs (Intel Xeon).", "Together these used 3.6 vCPU-hours."]}}